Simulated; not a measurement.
{"formula": "SnOF2", "space_group": "Pca2_1", "property": "large polarons", "method": {"name": "r²SCAN+rVV10, by Fröhlich's model and Feynman's solution of it, from the band masses, the Born charges and the vibrations at Γ, with the response to a field in r²SCAN", "program": "dft", "known_error": "In our tests on six simple semiconductors and halides, the electrons' coupling lay within 20% of the value that follows from measurements in five (listed by Devreese, arXiv:cond-mat/0004497) and was half of it in CuCl (whose measured phonon we took from memory), and holes, edges of d or f bands and compounds of Pb, Bi or Po weren't tested."}, "notes": ["Spin–orbit coupling is left out. Where an edge is made of the levels of Sn, other than s levels, it can change that carrier's mass severalfold, and the other values change with the mass.", "Masses are in electron masses, at the polar phonons' energy from each band edge, and α is the Fröhlich coupling. The model leaves out short-range forces, which can trap a carrier whatever its α.", "The remaining notes are on the crystal's structure and ground state.", "The gap of a halide in r²SCAN+rVV10 is typically 25 to 35% too narrow, by our tests."], "caution": "Some of these results are doubtful; see the notes after them.", "structure": {"cell": {"a": 5.159, "b": 7.509, "c": 5.164}, "sites": [["Sn", "4a", 0.0125, 0.1674, 0], ["O", "4a", 0.1461, 0.0628, 0.3478], ["F", "4a", 0.1701, 0.3881, 0.0748], ["F", "4a", 0.1811, 0.7407, 0.1782]], "relaxed_in": "r²SCAN+rVV10", "starting_structure": "a calculated one from the Open Quantum Materials Database"}, "values": {"electron_frohlich_coupling": 3.01, "electron_polaron_binding_meV": 135, "electron_polaron_mass_m_e": 0.83, "hole_frohlich_coupling": 13.2, "hole_polaron_binding_meV": null, "hole_polaron_mass_m_e": null, "mean_longitudinal_polar_phonon_meV": 43}, "ground_state": {"method": "r²SCAN+rVV10", "program": "dft", "energy_above_hull_meV_per_atom": 90, "magnetic_order": "none"}, "notes_on_the_results": {"notes": ["ε∞ is 2.95 and ε₀ is 11.4, and 1/ε∞ − 1/ε₀, as a mean over directions, is 0.242. The longitudinal polar modes that screen most lie between 14 and 86 meV. One mean stands for them only roughly.", "Electrons, at Γ: the conductivity mass is 0.43, and α uses ⟨√m⟩² = 0.44. Summed over the polar modes, α is 3.01, and with a mean phonon of 43 meV the length √(ħ/2mω) is 14.2 Å. The polaron is bound by 135 meV, and its mass is 0.83.", "Holes, at Γ: the conductivity mass is 6.1, and α uses ⟨√m⟩² = 8.9. Summed over the polar modes, α is 13.24, and with a mean phonon of 42 meV the length √(ħ/2mω) is 3.2 Å. The polaron is bound by 905 meV, and its mass is 11000. With the band's anisotropy, the coupling is taken to add to the polaron's mass as α = 18.19 would in a round band. By direction and band, the masses run from about 3.5 to 200 or more, so one mass stands for them only roughly. The polaron's binding and mass count as no value, since so strongly coupled a carrier may well trap itself and hop, which a large polaron's model doesn't describe.", "In this method a strain lowers the structure's energy, so it is mechanically unstable, and these values are for it undistorted."]}, "run_times": {"this_property": ["r²SCAN+rVV10 finite-difference Γ-point phonons with their ground state (16 atoms, 72 k-points): 2.2 min on 16 vCPUs (Intel Xeon).", "r²SCAN DFPT permittivity and Born charges with their ground state (16 atoms, 72 k-points, further k-points of its own for the field's response): 34 s on 16 vCPUs (Intel Xeon).", "r²SCAN+rVV10 single point with band energies (16 atoms, 75 k-points, bands at 56 k-points): 10 s on 16 vCPUs (Intel Xeon).", "Together these used 47 vCPU-minutes."]}}